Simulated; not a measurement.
{"formula": "HgCdO2", "space_group": "C2/m", "property": "quasiparticle band gap", "method": {"name": "G₀W₀ from r²SCAN, without phonons or spin–orbit coupling, but for the values that name the coupling", "program": "dft", "known_error": "In ZnO that is probably partly because our basis is incomplete."}, "notes": ["G₀W₀ from r²SCAN falls short by 0.4 eV in AgI, 0.5 in ZnO and, at worst, 1.35 in CdF₂.", "For the gap with spin–orbit coupling, each band edge is moved as the coupling moves it in r²SCAN.", "Excitons absorb light below this gap: by some tens of meV in a covalent semiconductor, by up to several tenths of an eV in an oxide, and by 1 to 4 eV where molecular ions or separate groups, such as NO₂⁻ or VO₄³⁻, hold them.", "The DFT code gives the quasiparticle levels, and our own scripts extrapolate them in plane waves and k-points and interpolate them onto a denser mesh of k-points.", "Coordinates of k are in the reciprocal axes of the conventional cell."], "caution": "Some of these results are doubtful; see the notes after them.", "structure": {"cell": {"a": 6.043, "b": 3.476, "c": 6.297, "beta": 101.27}, "sites": [["Hg", "2a", 0, 0, 0], ["Cd", "2d", 0, 0.5, 0.5], ["O", "4i", 0.129, 0, 0.3139]], "relaxed_in": "r²SCAN", "starting_structure": "a calculated one from the Materials Project"}, "values": {"band_gap_eV": 2.01, "gap_type": "indirect, but nearly direct", "valence_top_at": "zone-boundary point k = (1, 0, 0)", "conduction_bottom_at": "Γ", "least_direct_gap_eV": 2.03, "least_direct_gap_at": "Γ", "numerical_error_eV": 0.06, "quasiparticle_weight_at_valence_top": 0.74, "quasiparticle_weight_at_conduction_bottom": 0.81, "gap_between_the_same_states_in_r²SCAN_eV": 0.95, "gap_between_the_same_states_with_bare_exchange_eV": 9.1, "band_gap_with_spin_orbit_eV": 2.05, "least_direct_gap_with_spin_orbit_eV": 2.08}, "ground_state": {"method": "r²SCAN", "program": "dft", "energy_above_hull_meV_per_atom": 0, "band_gap_eV": 0.95, "band_gap_with_spin_orbit_eV": 0.99, "magnetic_order": "none"}, "notes_on_the_results": {"notes": ["Other k-points, in another valley or along a flat band, lie so near an edge in energy that whether the gap is direct is too close to tell.", "On 256 k-points, with the screening and the empty bands cut off at 100 eV, G₀W₀'s gap is an unconverged 1.71 eV. Extrapolating the mesh, from 108 and 256 points, changes that by −0.01 eV. Extrapolating the basis, by runs with harder PAW files and cutoffs of up to 400 eV on a coarser mesh, and by a remainder that is fitted to higher cutoffs in small cells, changes it by +0.31 eV. The numerical error is about ±0.06 eV, mostly from the basis.", "G₀W₀ more than doubles r²SCAN's gap, so it depends more than usual on that start. In our tests on 14 such crystals, a start from HSE06 gave 0.1 to 1.3 eV more, with a median of 0.45."]}, "run_times": {"this_property": ["G₀W₀@r²SCAN quasiparticle energies with their ground state, 4 runs (4 atoms): from 5 s (16 k-points, 173 bands, 100 eV screening cutoff) to 6.3 min (108 k-points, 173 bands, 100 eV screening cutoff) on 4 vCPUs, summing to 8.7 min.", "G₀W₀@r²SCAN quasiparticle energies with their ground state, 2 runs (4 atoms): 4.6 min (256 k-points, 173 bands, 100 eV screening cutoff) and 5.2 min (16 k-points, 1,204 bands, 400 eV screening cutoff) on 16 vCPUs.", "r²SCAN single point with band energies (4 atoms, 324 k-points, bands at 93 k-points): 12 s on 4 vCPUs (Intel Xeon).", "r²SCAN+SOC single point with band energies (4 atoms, 240 k-points, with a search for the band edges): 14 s on 16 vCPUs (AMD EPYC).", "Together these used 3.3 vCPU-hours."]}}